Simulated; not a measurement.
{"formula": "La2Fe3Co", "space_group": "R-3m", "property": "magnetic moments under pressure", "method": {"name": "r²SCAN, from cells of slightly less and more volume with the shape and atoms relaxed, at 0 K", "program": "dft", "known_error": "In our tests of r²SCAN on three strongly magnetic metals, the net moment's fall with pressure was within 12% of the measured one in two of them, but three times too small in YFe₂, and in 29 crystals whose d ln m/d ln V was 1 or more, another meta-GGA found no magnetic order in half, and typically differed by a factor of two in the rest."}, "notes": ["The remaining notes are on the crystal's structure and ground state.", "r²SCAN puts the magnetic metals Cr, Fe and Co too low in energy beside many of their compounds, so one that has been made can seem unstable, most of all where that element is among its competing phases.", "r²SCAN can give a metal moments that are too large, or that the real one lacks, and can choose the wrong order."], "values": {"log_moment_slope_with_log_volume": 0.94, "hydrostatic_bulk_modulus_GPa": 81.7}, "structure": {"cell": {"a": 5.301, "c": 13.108}, "sites": [["La", "6c", 0, 0, 0.3739], ["Co", "3a", 0, 0, 0], ["Fe", "9d", 0.5, 0, 0.5]], "relaxed_in": "r²SCAN", "starting_structure": "a guess, made by putting other elements into a known structure and scaling its cell"}, "ground_state": {"method": "r²SCAN", "program": "dft", "energy_above_hull_meV_per_atom": 271, "magnetic_order": "ferromagnetic"}, "notes_on_the_results": {"notes": ["With 2% less and more volume (steps of 0.02 in ln V), and the shape and atoms relaxed, in the same magnetic order, the pressure changes by +1.71 and −1.56 GPa, which is a bulk modulus of 81.7 GPa. Each 1% of volume changes a by 0.36% and c by 0.29%.", "The integral of the spin density's size, which is 2.02 μB per atom, changes by −1.89% when squeezed and by +1.87% when stretched, so d ln m/d ln V is 0.94. The net moment changes by −0.044 and +0.056 μB per formula unit."]}, "run_times": {"this_property": ["r²SCAN relaxation in a fixed cell, 5 runs (6 atoms, 1,024 k-points, spin-polarised): from 8 s (1 step) to 35 s (3 steps) on 16 vCPUs, summing to 1.8 min."]}}